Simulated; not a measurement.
{"formula": "PdPt2Al2", "space_group": "P4/mbm", "property": "orbital make-up of the electronic states", "method": {"name": "r²SCAN, with Löwdin's projections of the states", "program": "our DFT code", "known_error": "In our tests on 61 crystals, our DFT code and VASP agreed within 0.05 eV on a centre and 1 point on a share nine times in ten, but another choice of orbitals often changes a share by 10 to 60% of itself, and typically moves a centre by 0.1 eV, or by 0.3 for an early metal's d and 0.7 for a metal's p."}, "notes": ["Our DFT code projects the states on free atoms' orbitals, made orthogonal by Löwdin's method, and our own script averages over energy, so counts and shares are approximate.", "A shell's centre is the mean energy of the middle 80% of its filled states, over all its element's atoms, and its marks are the means around their 10% and 90% points. Its count includes its share of the bonds, so a formally empty shell has one too.", "Energies are from the Fermi level, and states are counted down to −12 eV, or −17 for Al 3p. A shell may have gaps between its marks, so its centre is a mean and needn't be a level. Weight in a distant band can pull a mark far out, and the centre too.", "Densities of states are of both spins, and are converged to about 5%, except beside narrow peaks and in dips. Those at the Fermi level are averaged over about 0.1 eV, so beside a steep edge they take in its tail.", "The rest of the states lies in shells that aren't named, such as most elements' outer s, or in no orbital, as between the atoms. Most metals' empty p shells aren't projected on, so their neighbours' counts and shares take in part of that weight.", "These states are calculated without spin–orbit coupling, which would split Pt 5d."], "values": {"filled_shells": {"Pd 4d": {"electrons_per_atom": 9.4, "centre_eV": -2.44, "lower_mark_eV": -4.5, "upper_mark_eV": -1.1}, "Pt 5d": {"electrons_per_atom": 9.1, "centre_eV": -4.17, "lower_mark_eV": -6.4, "upper_mark_eV": -2.1}, "Al 3p": {"electrons_per_atom": 2.2, "centre_eV": -4.6, "lower_mark_eV": -8.3, "upper_mark_eV": -0.9}}, "states_at_the_fermi_level_per_eV_per_atom": 0.33, "mean_states_per_eV_per_atom_in_ranges_from_the_fermi_level": {"−1.5 to 0 eV": 0.53, "−0.3 to 0 eV": 0.34, "0 to 0.3 eV": 0.3, "0 to 1.5 eV": 0.25}, "shares_at_the_fermi_level_percent": {"Al 3p": 37, "Pt 5d": 25, "Pd 4d": 21, "the rest": 16}, "states_at_the_fermi_level_per_eV_per_atom_of_its_element": {"Pd 4d": 0.34, "Pt 5d": 0.21, "Al 3p": 0.3}}, "structure": {"cell": {"a": 7.263, "c": 2.818}, "sites": [["Pd", "2a", 0, 0, 0], ["Pt", "4h", 0.1441, 0.6441, 0.5], ["Al", "4g", 0.3467, 0.8467, 0]], "relaxed_in": "r²SCAN", "starting_structure": "a calculated one from the Alexandria database"}, "ground_state": {"method": "r²SCAN", "program": "our DFT code", "energy_above_hull_meV_per_atom": 77, "magnetic_order": "none"}, "notes_on_the_results": {"notes": ["Within 1.5 eV of the Fermi level the density of states, per eV and atom and averaged over about 0.1 eV, is highest (0.95) at −1.30 eV. Within 1.5 eV of the Fermi level it is lowest (0.21) at +1.15 eV."]}, "run_times": {"this_property": ["Our DFT code, r²SCAN single point with density of states (10 atoms, 325 k-points, 1,863-point k-mesh for the density of states): 16 s on 16 vCPUs (Intel Xeon)."]}}